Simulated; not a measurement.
{"formula": "BaAgScSe3", "space_group": "P2_1/m", "property": "point defect", "of": {"defect": "interstitial H"}, "method": {"name": "r²SCAN+rVV10 supercell at one k-point, searched from several starting structures in PBEsol, corrected for its size, and set against HSE06's band edges", "program": "VASP 6.6.1, with our DFT code for the band edges and the permittivity, and pydefect 0.10.1 for the correction", "known_error": "Hydrogen's levels were 0.07 eV from measured ones on average in eight semiconductors; formation energies were 0.5 eV off for Schottky and Frenkel pairs, nearly all in halides, and a like calculation of neutral oxygen vacancies was 0.8 eV off."}, "notes": ["Charges from +1 to −1 were calculated, in a supercell of 48 atoms whose images lie 10.5 Å apart. There, at one mean-value k-point, away from Γ, VASP relaxed twelve defect structures with PBEsol, and then, with r²SCAN+rVV10, the best at each charge that the defect held. A relaxation stops, often at its first step in the second functional, once it is predicted to gain under 4 meV more in the first or 8 meV in the second, and that gain is counted. One that runs out of steps may have up to 50 meV left. The size correction (after Kumagai and Oba) uses a static permittivity of 13.0 to 18.9 by axis.", "H₂ is taken as no richer than at 1000 K and 1 bar, and all else is at 0 K.", "Only its likeliest places were calculated, so a lower one may have been missed. Only the nearest neighbours are listed, so longer bonds may be left out.", "The remaining notes are on the crystal's structure and ground state.", "r²SCAN+rVV10 puts Cu's and Ag's filled d levels too high, so such a compound's gap is typically 0.6 to 1.1 eV too narrow, and can close."], "caution": "Some of these results are doubtful; see the notes after them.", "values": {"host_band_gap_eV": 1.41, "stable_charges": [1, -1], "transition_levels": [{"charges": "+1/-1", "above_valence_band_eV": 0.8, "below_conduction_band_eV": 0.62}], "formation_energy_with_fermi_level_at_valence_band_top_eV": {"+1": 1.0, "0": 2.03, "-1": 2.6}, "formation_energy_with_fermi_level_in_mid_gap_eV": 1.71, "growth_for_these_energies": {"favours_the_defect": "most", "chemical_potentials_from_elements_at_0_K_eV": {"H": -0.71}, "in_equilibrium_with": ["H₂ gas at 1000 K and 1 bar"]}, "capture_of_a_carrier": {"charge_before": 0, "captures": "electron", "zero_phonon_line_eV": 0.85, "relaxation_energy_eV": 0.32, "mean_phonon_energy_meV": 45, "huang_rhys_factor": 7.0, "classical_barrier_to_nonradiative_capture_eV": 0.22, "emission_peak_if_radiative_eV": 0.53, "emission_width_at_300_K_eV": 0.34}}, "structure": {"cell": {"a": 8.223, "b": 4.133, "c": 9.457, "beta": 107.6}, "sites": [["Ag", "2e", 0.0871, 0.25, 0.0933], ["Ba", "2e", 0.2249, 0.25, 0.7607], ["Sc", "2e", 0.6813, 0.25, 0.6533], ["Se", "2e", 0.1038, 0.25, 0.3732], ["Se", "2e", 0.544, 0.25, 0.3568], ["Se", "2e", 0.7278, 0.25, 0.9533]], "relaxed_in": "r²SCAN+rVV10", "starting_structure": "a calculated one from the Alexandria database"}, "ground_state": {"method": "r²SCAN+rVV10", "program": "our DFT code", "energy_above_hull_meV_per_atom": 0, "magnetic_order": "none"}, "notes_on_the_results": {"notes": ["Aligned by the mean electrostatic potential, HSE06's valence-band top lies 0.29 eV below r²SCAN+rVV10's, and its conduction-band bottom 0.25 eV above r²SCAN+rVV10's, whose gap is 0.87 eV with the supercell's settings. Unless it is said below, a deep level stays put while those edges move, so its depth changes by that edge's shift.", "The level (+1/−1) takes more than one electron at once (negative U), and there the charge 0 lies 0.23 eV higher.", "At a charge of +1, it has 1 Se at 1.50 Å. At a charge of −1, it has 3 Ag at 1.83 to 2.02 Å and 1 Ba at 2.62 Å.", "At a charge of 0 the defect can capture an electron from the conduction-band bottom, which frees 0.85 eV. The atoms then move, by 3.0 amu^½ Å in mass-weighted distance, and give 0.32 eV to phonons, so the emission peaks at 0.53 eV. Of that relaxation, 0.13 eV is the correction for the cell's size, mostly for the ions' polarisation beyond it. The motion and its forces are only those within the cell. By the forces that set off that motion, the phonons' mean energy is 45 meV, and so the Huang–Rhys factor is 7.0. That makes the band 0.28 eV wide at half its height in the cold, and 0.34 eV at 300 K. The two states' parabolas cross 0.22 eV up, which is the classical barrier to capture without light. Any error in HSE06's gap passes into these energies. This capture is at the level (0/−1), 0.56 eV above the valence-band top and 0.85 eV below the conduction-band bottom. That isn't among the levels above, since the state at a charge of 0 misses being stable by 0.23 eV where it comes nearest. In that state, with one unpaired electron and 55% of the atoms' spin on one Se, one H and two Ag, it has 3 Ag at 1.80 to 1.97 Å. Stiff modes rule the phonons' mean energy, so the Huang–Rhys factor is a lower bound. In our tests in GaN, this method's emission peaks were 0.15 to 0.9 eV too low.", "Another form of this crystal is 4 meV per atom lower, so this one may be unstable to a distortion that this supercell can't hold."]}, "run_times": {"this_property": ["Our DFT code, r²SCAN single point, 2 runs (12 atoms): 12 s (36 k-points) and 22 s (120 k-points) on 4 vCPUs (AMD EPYC).", "Our DFT code, r²SCAN single point with band energies (12 atoms, 80 k-points, bands at 141 k-points): 20 s on 16 vCPUs (AMD EPYC).", "Our DFT code, r²SCAN single point with band energies (12 atoms, 80 k-points, bands at 21 k-points): 25 s on 4 vCPUs (AMD EPYC).", "Our DFT code, HSE06 single point with band energies (12 atoms, 48 k-points, bands at 1 k-point): 3.1 min on 16 vCPUs (AMD EPYC).", "Our DFT code, r²SCAN single point with band energies (12 atoms, 70 k-points, bands at 4 k-points): 17 s on 4 vCPUs (AMD EPYC).", "Our DFT code, r²SCAN DFPT Γ-point phonons, permittivity and Born charges with their ground state (12 atoms, 80 k-points, further k-points of its own for the field's response): 2.4 min on 16 vCPUs (AMD EPYC).", "pydefect, finite-size charge corrections, 14 runs: 2 s each on 4 vCPUs (AMD EPYC), summing to 28 s.", "Its runs, timed or not, include those on the perfect crystal, and any on an element, but not those behind its hull of competing phases."]}}